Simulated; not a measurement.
{"formula": "TlCaSbI6", "space_group": "P312", "property": "Mössbauer parameters", "of": {"nucleus": "121Sb"}, "method": {"name": "r²SCAN+rVV10", "program": "dft", "known_error": "In our tests its isomer shifts missed 16 measured ones by 0.5 mm/s on average, and its quadrupole couplings missed 83 measured ones of various elements, three of them Sb's, by 10% in the median."}, "notes": ["The parameters are for atoms at rest. Velocities are for the γ ray of 37.13 keV. The coupling is eQVzz, for the ground level's tabulated quadrupole moment Q of −543 mb (Stone, IAEA, INDC(NDS)-0833, 2021).", "The isomer shift is against InSb, from the density at the nucleus by a straight line that is fitted to the measured shifts of 16 sites. In our tests that line put InSb itself at +0.47 mm/s, and not at zero. How well it ranks similar crystals hasn't been tested.", "Spin–orbit coupling is left out, which can move the gradients at and beside Tl, Sb and I. In our tests it moved some heavy elements' by next to nothing, and Bi's in Bi₂Se₃ by over half.", "The remaining notes are on the crystal's structure and ground state.", "Without spin–orbit coupling, the gap in r²SCAN+rVV10 of a halide of Tl or Pb is typically about 10% too narrow.", "With spin–orbit coupling a gap in r²SCAN+rVV10 is usually too narrow, so it needn't be nearer the real one than the gap without."], "values": {"sites": {"Sb": {"isomer_shift_mm_per_s": -8.47, "quadrupole_coupling_mm_per_s": 0.08, "Vzz_1e21_V_per_m2": -0.171, "asymmetry": 0, "Vzz_axis": "along c"}}}, "structure": {"cell": {"a": 7.833, "c": 7.374}, "sites": [["Tl", "1a", 0, 0, 0], ["Ca", "1d", "1/3", "2/3", 0.5], ["Sb", "1f", "2/3", "1/3", 0.5], ["I", "6l", 0.3669, 0.0083, 0.7414]], "relaxed_in": "r²SCAN+rVV10", "starting_structure": "a calculated one from the Alexandria database"}, "ground_state": {"method": "r²SCAN+rVV10", "program": "dft", "energy_above_hull_meV_per_atom": 38, "magnetic_order": "none"}, "notes_on_the_results": {"notes": ["By Löwdin's projections, Sb's valence shell holds 1.97 s and 2.39 p electrons, of which the p orbital along the axis of Vzz holds 0.80 electrons, and the two across it 0.80 each on average. These counts move charge from anions to cations, so they compare only between sites with like neighbours, and to about 0.03 electron. In our tests an imbalance of under 0.2 electron followed the gradient poorly. In a few test crystals an s electron was worth about −19 mm/s of shift, and a p electron +1."]}, "run_times": {"this_property": ["r²SCAN+rVV10 single point with electric field gradients (9 atoms, 5×5×5 k-mesh): 34 s on 4 vCPUs (Intel Xeon).", "r²SCAN+rVV10 single point (9 atoms, 5×5×5 k-mesh): 51 s on 4 vCPUs (Intel Xeon).", "Together these used 5.7 vCPU-minutes."]}}